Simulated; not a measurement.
{"formula": "AcC2", "space_group": "I4/mmm", "property": "Bader charges", "method": {"name": "r²SCAN, with Bader's analysis of the density", "program": "our DFT code", "known_error": "In our tests on over 100 crystals, our DFT code's and VASP's mean charges of an element differed by 0.01 e in the median, and by about 0.3 e at most, in perchlorates, where our DFT code's match a calculation with all the electrons."}, "notes": ["A Bader charge is not an oxidation state: in a salt it's usually smaller, and in an alloy it also counts how the atoms share the space.", "Our own script averages the atoms' charges, and gives any maximum of the density on a bond between two like atoms of a non-metal or metalloid to those atoms.", "Electrons between the atoms, as in an electride, count as an atom's unless the density has a maximum there.", "The values leave out spin–orbit coupling."], "caution": "The crystal's structure or ground state is in some doubt; see the notes after the results.", "values": {"mean_charges_e": {"Ac": 1.97, "C": -0.98}, "mean_basin_volumes_Å3": {"Ac": 24.3, "C": 16.4}}, "structure": {"cell": {"a": 4.098, "c": 6.8}, "sites": [["Ac", "2a", 0, 0, 0], ["C", "4e", 0, 0, 0.4052]], "relaxed_in": "r²SCAN", "starting_structure": "a calculated one, made by putting other elements into a structure from the Materials Project or the Crystallography Open Database and relaxing it with the learned potential PET-OMat"}, "ground_state": {"method": "r²SCAN", "program": "our DFT code", "energy_above_hull_meV_per_atom": 7, "magnetic_order": "none"}, "notes_on_the_results": {"notes": ["The remaining notes are on the crystal's structure and ground state.", "The crystal lies 7 meV per atom above another structure of this formula, one from our own calculations in space group Immm."]}, "run_times": {"this_property": ["Our DFT code, r²SCAN single point with Bader charges (3 atoms, 3,888 k-points): 7 s on 4 vCPUs (AMD EPYC)."]}}